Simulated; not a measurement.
{"formula": "SnP2N4", "space_group": "Cmm2", "property": "band gap under pressure", "method": {"name": "r²SCAN, from cells of slightly less and more volume with the shape and atoms relaxed, at 0 K", "program": "dft", "known_error": "In our tests of r²SCAN on nine mostly stiff crystals without moments, the gap's dE/d ln V was on average 1.0 eV from the measured one and its dE/dP 7 meV per GPa, though a soft crystal's error per GPa can be many times that."}, "notes": ["The slopes leave out spin–orbit coupling, which can change them.", "The remaining notes are on the crystal's structure and ground state.", "The gap in r²SCAN is typically 20 to 30% too narrow, by our tests."], "values": {"gap_slope_with_pressure_meV_per_GPa": -19.2, "gap_slope_with_log_volume_eV": 1.52, "least_direct_gap_slope_with_log_volume_eV": null, "hydrostatic_bulk_modulus_GPa": 79.5}, "structure": {"cell": {"a": 11.743, "b": 11.845, "c": 8.249}, "sites": [["Sn", "4d", 0.1478, 0, 0], ["Sn", "4e", 0, 0.1492, 0.2921], ["Sn", "4e", 0, 0.349, 0.7813], ["P", "4c", 0.25, 0.25, 0.3981], ["P", "4c", 0.25, 0.25, 0.8948], ["P", "8f", 0.124, 0.3778, 0.1465], ["P", "8f", 0.1284, 0.1237, 0.6404], ["N", "4d", 0.1421, 0, 0.7278], ["N", "4d", 0.3571, 0, 0.2188], ["N", "4e", 0, 0.1443, 0.5646], ["N", "4e", 0, 0.3536, 0.0592], ["N", "8f", 0.1364, 0.2158, 0.7915], ["N", "8f", 0.1377, 0.2791, 0.2833], ["N", "8f", 0.2168, 0.1399, 0.4991], ["N", "8f", 0.2179, 0.3633, 0.9974]], "relaxed_in": "r²SCAN", "starting_structure": "a calculated one from the Open Quantum Materials Database"}, "ground_state": {"method": "r²SCAN", "program": "dft", "energy_above_hull_meV_per_atom": 0, "band_gap_eV": 3.3, "band_gap_with_spin_orbit_eV": 3.26, "magnetic_order": "none"}, "notes_on_the_results": {"notes": ["With 2% less and more volume (steps of 0.02 in ln V), and the shape and atoms relaxed, the pressure changes by +1.66 and −1.52 GPa, which is a bulk modulus of 79.5 GPa. Each 1% of volume changes a by 0.34%, b by 0.29% and c by 0.37%.", "The r²SCAN gap changes by −29 meV when squeezed and by +32 meV when stretched, so dE/d ln V is 1.52 eV and dE/dP is −19.2 meV per GPa.", "The least direct gap is given no slope, since the cell folds the bands of a smaller one."]}, "run_times": {"this_property": ["r²SCAN relaxation in a fixed cell, 6 runs (42 atoms, 96 k-points): from 56 s (3 steps) to 94 s (4 steps) on 16 vCPUs (AMD EPYC), summing to 7.2 min.", "r²SCAN single point with band energies, 3 runs (42 atoms, 3×3×3 k-mesh): from 12 s (bands at 13 k-points) to 18 s (bands at 12 k-points) on 16 vCPUs (AMD EPYC), summing to 46 s.", "Together these used 2.1 vCPU-hours."]}}